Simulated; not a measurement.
{"formula": "LiGeSbF6", "space_group": "P3", "property": "refractive index and optical absorption", "method": {"name": "r²SCAN+rVV10 by independent particles, moved to HSE06's gap, without excitons, local fields, phonons or spin–orbit coupling", "program": "dft", "known_error": "In our tests on 54 crystals with direct gaps over 1.2 eV, it missed the refractive index measured below the gap by 3% on average, while Abbe numbers were about a quarter too high, and absorption near the edge was often only half the measured."}, "notes": ["Local fields would lower the index and the absorption most for light polarised perpendicular to its layers. In our tests on four layered semiconductors, that index less the one within the layers was 0.2 to 0.6 too high, so a large birefringence may be half the real one, and a small one many times too small or of the wrong sign. If p, d or f levels of Sb form a band edge, spin–orbit coupling mixes them, which can brighten a weak or forbidden transition, though not one that parity forbids.", "The onsets rest on HSE06's gap, which is too narrow in such halides, and leave out excitons, which lower a real edge and so take back part of that error. In our tests on five, that gap lay from 1.5 eV under the measured edge of absorption to 0.3 above it.", "Coordinates of k are in the reciprocal axes of the conventional cell.", "The remaining notes are on the crystal's structure and ground state.", "The gap of a halide in r²SCAN+rVV10 is typically 25 to 35% too narrow, by our tests.", "With spin–orbit coupling a gap in r²SCAN+rVV10 is usually too narrow, so it needn't be nearer the real one than the gap without."], "caution": "Some of these results are doubtful; see the notes after them.", "structure": {"cell": {"a": 5.598, "c": 4.537}, "sites": [["Li", "1a", 0, 0, 0], ["Ge", "1b", "1/3", "2/3", 0.4847], ["Sb", "1c", "2/3", "1/3", 0.0482], ["F", "3d", 0.1313, 0.3593, 0.233], ["F", "3d", 0.3536, 0.2086, 0.7788]], "relaxed_in": "r²SCAN+rVV10", "starting_structure": "a calculated one from the Alexandria database"}, "values": {"refractive_index_at_long_wavelengths": 1.67, "electronic_permittivity": 2.78, "refractive_index_at_589_nm": 1.69, "refractive_index_at_589_nm_by_polarisation": {"across c": 1.72, "along c": 1.64}, "birefringence_at_long_wavelengths": 0.072, "birefringence_at_589_nm": 0.082, "abbe_number": 36, "onset_of_direct_absorption_at_1_per_μm_eV": 5.51, "onset_above_band_gap_eV": 0.16, "onset_of_direct_absorption_at_10_per_μm_eV": 5.88, "direct_absorption_at_589_nm_per_μm": 0, "efficiency_of_an_ideal_solar_cell_0.5_μm_thick_by_direct_absorption_percent": 0.0}, "ground_state": {"method": "r²SCAN+rVV10", "program": "dft", "energy_above_hull_meV_per_atom": 61, "magnetic_order": "none"}, "notes_on_the_results": {"notes": ["Every transition is moved up by 0.83 eV, which makes the least direct gap 5.51 eV, as in HSE06. The band gap in HSE06 is 5.35 eV, and without phonons nothing is absorbed between the two.", "The transition across r²SCAN+rVV10's least direct gap, at a point near k = (0.67, −0.33, 0.04), is weak: its Kane energy 2|p|²/m is 0.78 eV, as a mean over polarisations (1.2 across c and 0.00 along c). The first transition at that point whose mean Kane energy is 1 eV or more lies 1.08 eV higher.", "The polarisations' onsets lie close together: their spread, from where one reaches 1 per μm to where all do, is 0.07 eV.", "Up to 13 eV, the mean ε₂, smoothed by 0.1 eV, has peaks of 3.8 at 7.0 eV, 3.4 at 7.8 eV and 3.3 at 9.7 eV.", "Spin–orbit coupling, which is left out, narrows the least direct gap by 0.16 eV, and may move the onsets by as much."]}, "run_times": {"this_property": ["HSE06 single point with band energies (9 atoms, 4×4×4 k-mesh, bands at 3 k-points): 16 s on 16 vCPUs (AMD EPYC).", "r²SCAN+rVV10 single point with independent-particle optics (9 atoms, 150 k-points, 65 bands, k·p interpolation between the k-points): 25 s on 4 vCPUs (AMD EPYC).", "r²SCAN+rVV10 single point with independent-particle optics (9 atoms, 150 k-points, 1 k-point for the optics, 18 empty bands): 26 s on 4 vCPUs (Intel Xeon).", "Together these used 7.7 vCPU-minutes."]}}